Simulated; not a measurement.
{"formula": "Ba2SrSc2O6", "space_group": "I4/mmm", "property": "electronic permittivity and Born charges", "method": {"name": "HSE06 perturbation theory, with the ions held, on the structure from r²SCAN", "program": "dft", "known_error": "In our tests of HSE06 on 19 crystals without moments, the electronic permittivity was typically 2% from the measured one, and at worst 35% too low."}, "notes": ["The indices and the reflectance, at normal incidence, hold well below the gap and above the vibrations, and the polarisability is by Clausius and Mossotti's relation. A single permittivity is a mean over directions, and the single index and the reflectance follow from the mean electronic permittivity. The principal indices are listed lowest first, and the birefringence is their spread.", "Tensors have x along a and y in the plane of a and b, and a Born tensor is that of the atom at its site's listed position, with a row for each direction of the field. An element's sites are numbered in the structure's order.", "The structure's stability wasn't tested in HSE06.", "The remaining notes are on the crystal's structure and ground state.", "The gap in r²SCAN is typically 20 to 30% too narrow, by our tests."], "structure": {"cell": {"a": 4.109, "c": 20.813}, "sites": [["Ba", "4e", 0, 0, 0.1801], ["Sr", "2a", 0, 0, 0], ["Sc", "4e", 0, 0, 0.4031], ["O", "4e", 0, 0, 0.3082], ["O", "8g", 0, 0.5, 0.079]], "relaxed_in": "r²SCAN", "starting_structure": "a calculated one from the Open Quantum Materials Database"}, "values": {"electronic_permittivity": 3.72, "refractive_index": 1.93, "principal_refractive_indices": [1.919, 1.934, 1.934], "birefringence": 0.014, "reflectance_below_the_gap": 0.101, "electronic_polarisability_Å3_per_formula_unit": 19.9, "electronic_permittivity_tensor": [[3.74, 0, 0], [0, 3.74, 0], [0, 0, 3.68]], "born_charges_e": [{"site": "Ba", "mean": 2.58, "tensor": [[2.51, 0, 0], [0, 2.51, 0], [0, 0, 2.73]]}, {"site": "Sr", "mean": 2.51, "tensor": [[2.22, 0, 0], [0, 2.22, 0], [0, 0, 3.11]]}, {"site": "Sc", "mean": 3.51, "tensor": [[3.98, 0, 0], [0, 3.98, 0], [0, 0, 2.56]]}, {"site": "O1", "mean": -2.35, "tensor": [[-2.03, 0, 0], [0, -2.03, 0], [0, 0, -3.0]]}, {"site": "O2", "mean": -2.5, "tensor": [[-3.42, 0, 0], [0, -2.15, 0], [0, 0, -1.92]]}]}, "ground_state": {"method": "r²SCAN", "program": "dft", "energy_above_hull_meV_per_atom": 0, "magnetic_order": "none"}, "run_times": {"this_property": ["HSE06 single point (11 atoms, 25 k-points): 8 s on 16 vCPUs (AMD EPYC).", "HSE06 DFPT permittivity and Born charges with their ground state (11 atoms, 25 k-points, further k-points of its own for the field's response): 34 s on 16 vCPUs (AMD EPYC).", "Together these used 11 vCPU-minutes."]}}